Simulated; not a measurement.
{"formula": "Rb2TaBr4Cl2", "space_group": "C2/m", "property": "electric field gradients and quadrupole couplings", "method": {"name": "r²SCAN+rVV10", "program": "dft", "known_error": "In our tests on 74 crystals, none a known magnet or with a U, 83 quadrupole couplings lay typically 10% from the measured ones, but small ones can be far off, and in four salts with nearly degenerate d orbitals Fe's Mössbauer splittings were mostly 1.6 to 3 times too large."}, "notes": ["The gradients are for atoms at rest. Vzz is the tensor's principal value of largest size. A coupling is the size of eQVzz/h, for the isotope's tabulated quadrupole moment Q (Stone, IAEA, INDC(NDS)-0833, 2021).", "Spin–orbit coupling is left out, which can move the gradients at and beside Ta. In our tests it moved some heavy elements' by next to nothing, and Bi's in Bi₂Se₃ by over half.", "The gradients are those of the magnetic state, whose order, uneven filling of the orbitals or slight distortion can give a site a gradient or an asymmetry that the structure's symmetry forbids. Where it makes a site's atoms differ, the largest is given. An NQR line leaves out the hyperfine field of that order, which would split it.", "The remaining notes are on the crystal's structure and ground state.", "Without a U, the gap in r²SCAN+rVV10 of a compound with moments on an open d shell can be several times too narrow.", "The magnetic orders were compared without spin–orbit coupling, which is strong on Ta, and can change which is lowest.", "r²SCAN+rVV10 can choose the wrong magnetic order, or give one to a crystal that really has none."], "values": {"sites": {"Rb": {"Vzz_1e21_V_per_m2": -1.16, "asymmetry": 0.27, "isotope": "87Rb", "quadrupole_coupling_size_MHz": 3.76, "highest_NQR_line_MHz": 1.9}, "Ta": {"Vzz_1e21_V_per_m2": 6.81, "asymmetry": 0.13, "isotope": "181Ta", "quadrupole_coupling_size_MHz": 522, "highest_NQR_line_MHz": 112}, "Br": {"Vzz_1e21_V_per_m2": 20.7, "asymmetry": 0.29, "isotope": "79Br", "quadrupole_coupling_size_MHz": 155, "highest_NQR_line_MHz": 78.4}, "Cl": {"Vzz_1e21_V_per_m2": 6.82, "asymmetry": 0.29, "Vzz_axis": "towards a neighbouring Ta", "isotope": "35Cl", "quadrupole_coupling_size_MHz": 13.5, "highest_NQR_line_MHz": 6.84}}}, "structure": {"cell": {"a": 12.108, "b": 7.486, "c": 6.042, "beta": 94.01}, "sites": [["Rb", "4i", 0.3429, 0, 0.7276], ["Ta", "2a", 0, 0, 0], ["Br", "8j", 0.0973, 0.2481, 0.7838], ["Cl", "4i", 0.1497, 0, 0.2704]], "relaxed_in": "r²SCAN+rVV10", "starting_structure": "a calculated one from the Alexandria database"}, "ground_state": {"method": "r²SCAN+rVV10", "program": "dft", "energy_above_hull_meV_per_atom": 11, "magnetic_order": "antiferromagnetic"}, "notes_on_the_results": {"notes": ["By Löwdin's projections, Cl's p orbital along the axis of Vzz holds 1.73 electrons, and the two across it 1.85 each on average. These counts move charge from anions to cations, so they compare only between sites with like neighbours, and to about 0.03 electron. In our tests an imbalance of under 0.2 electron followed the gradient poorly."]}, "run_times": {"this_property": ["r²SCAN+rVV10 single point with electric field gradients (18 atoms, 108 k-points, spin-polarised): 2.2 min on 16 vCPUs (Intel Xeon).", "r²SCAN+rVV10 single point (18 atoms, 108 k-points, spin-polarised): 2.9 min on 16 vCPUs (Intel Xeon).", "Together these used 82 vCPU-minutes."]}}